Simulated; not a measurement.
{"series": "F as an interstitial at the grain boundaries of CuAl2 (θ phase)", "what_changes": "the boundary", "about": "These values are gathered from the members' own records, and the series may have further members that aren't given here. A pair of members is compared in the methods that have both. The methods disagree on it if two put it in opposite orders, each by more than any stated margin, and it's otherwise too close to tell if one is within that margin. Signs are counted likewise. A percentage is null where the mean size is within the margin. Agreement between methods doesn't show that they're right.", "quantities": [{"quantity": "segregation energy, in eV: the guest's lowest form at the boundary less its lowest in the bulk, so negative where it's bound", "methods_and_checks": ["r²SCAN relaxations, from a learned potential's search, with the other methods as single points on those structures, scaled to their own lattices. They're at 0 K, with one guest in a small periodic cell. A guest is kept to its named sort of site, in the bulk too, though it may prefer another. In our tests on 6 cases in conducting compounds, twice the area moved the lowest segregation energy by 0.03 eV on average (3% of the mean size, and at most 0.05 eV), and the change in the work of separation by 0.02 eV on average (2% of the mean size, and at most 0.03 eV). Harder searches on other potentials found a form over 0.05 eV lower, in the bulk or at the boundary, in 1 of 20 random cases, and on the faces in 1 of 20. The wider cells were of NiAl, RuAl and TiN, the searches were in those, ZrN and TaN, and neither had a silicide or an antisite. An added guest in a conducting compound has many forms. Too few measurements could be compared to pass or fail our segregation energies in conducting compounds. Against the only one, a loosely measured free energy in NiAl, r²SCAN bound the guest too strongly, by 438% of the measured size."], "members": [{"member": "(101)[010] symmetric tilt boundary", "r²SCAN": -0.66, "PBEsol": -0.48, "RPBE": -0.51}, {"member": "(112)[1-10] symmetric tilt boundary", "r²SCAN": -0.37, "PBEsol": -0.27, "RPBE": -0.28}, {"member": "Σ5 (310)[001] symmetric tilt boundary", "note": "In PBEsol, at the boundary, there's no value. Another form or spin state lies over 0.05 eV below r²SCAN's lowest there, in that method.", "r²SCAN": -0.11, "RPBE": -0.07}, {"member": "(211) twin boundary", "r²SCAN": -0.47, "PBEsol": -0.43, "RPBE": -0.38}, {"member": "metastable form of the Σ5 (310)[001] symmetric tilt boundary", "r²SCAN": -0.78, "PBEsol": -0.68, "RPBE": -0.66}], "agreement": {"margin": 0.05, "all methods": {"on_each_member's_sign": {"agree": 5, "disagree": 0}, "on_each_pair's_order": {"agree": 9, "disagree": 0, "too_close_to_tell": 1}}, "RPBE against r²SCAN": {"on_each_member's_sign": {"agree": 5, "disagree": 0}, "on_each_pair's_order": {"agree": 10, "disagree": 0}, "mean_difference": 0.098, "mean_absolute_difference_as_percent_of_the_mean_size": 20.5, "mean_absolute_difference_in_changes_between_members_as_percent_of_their_mean_size": 15.3}, "PBEsol against r²SCAN": {"on_each_member's_sign": {"agree": 4, "disagree": 0}, "on_each_pair's_order": {"agree": 5, "disagree": 0, "too_close_to_tell": 1}, "mean_difference": 0.105, "mean_absolute_difference_as_percent_of_the_mean_size": 18.4, "mean_absolute_difference_in_changes_between_members_as_percent_of_their_mean_size": 29.6}}}, {"quantity": "change in the ideal work of separation, in eV for each guest, when the boundary is parted into two free faces, with the guest in its lowest form on or just under either face", "methods_and_checks": ["r²SCAN relaxations, from a learned potential's search, with the other methods as single points on those structures, scaled to their own lattices. They're at 0 K, with one guest in a small periodic cell. A guest is kept to its named sort of site, in the bulk too, though it may prefer another. In our tests on 6 cases in conducting compounds, twice the area moved the lowest segregation energy by 0.03 eV on average (3% of the mean size, and at most 0.05 eV), and the change in the work of separation by 0.02 eV on average (2% of the mean size, and at most 0.03 eV). Harder searches on other potentials found a form over 0.05 eV lower, in the bulk or at the boundary, in 1 of 20 random cases, and on the faces in 1 of 20. The wider cells were of NiAl, RuAl and TiN, the searches were in those, ZrN and TaN, and neither had a silicide or an antisite. An added guest in a conducting compound has many forms. Too few measurements could be compared to pass or fail our changes to cohesion in conducting compounds. r²SCAN had the right sign for 0 of 2 guests that mechanical tests find to strengthen NiAl's boundaries, or for 2 of 2 with the guest left where the cut finds it. No other compound was checked."], "members": [{"member": "(101)[010] symmetric tilt boundary", "r²SCAN": -0.67, "PBEsol": -0.86, "RPBE": -0.92}, {"member": "(112)[1-10] symmetric tilt boundary", "note": "Relaxed again without the guest, the host of the lowest form on the faces ends in another form, 0.10 eV below the clean parted cell in r²SCAN. The guest's energies there count from that host. If it takes that form only once the guest has gone, they're too high by as much. So its faces are metastable, and the value of a guest that disturbs them is unsure by up to about 0.7 eV.", "r²SCAN": -1.46, "PBEsol": -1.55, "RPBE": -1.64}, {"member": "Σ5 (310)[001] symmetric tilt boundary", "note": "In PBEsol, at the boundary, there's no value. Another form or spin state lies over 0.05 eV below r²SCAN's lowest there, in that method.", "r²SCAN": -1.54, "RPBE": -1.56}, {"member": "(211) twin boundary", "r²SCAN": -0.94, "PBEsol": -1.02, "RPBE": -1.16}, {"member": "metastable form of the Σ5 (310)[001] symmetric tilt boundary", "r²SCAN": -0.84, "PBEsol": -0.91, "RPBE": -0.93}], "agreement": {"margin": 0.05, "all methods": {"on_each_member's_sign": {"agree": 5, "disagree": 0}, "on_each_pair's_order": {"agree": 8, "disagree": 1, "too_close_to_tell": 1}}, "RPBE against r²SCAN": {"on_each_member's_sign": {"agree": 5, "disagree": 0}, "on_each_pair's_order": {"agree": 8, "disagree": 1, "too_close_to_tell": 1}, "mean_difference": -0.152, "mean_absolute_difference_as_percent_of_the_mean_size": 13.9, "mean_absolute_difference_in_changes_between_members_as_percent_of_their_mean_size": 25.0}, "PBEsol against r²SCAN": {"on_each_member's_sign": {"agree": 4, "disagree": 0}, "on_each_pair's_order": {"agree": 5, "disagree": 0, "too_close_to_tell": 1}, "mean_difference": -0.108, "mean_absolute_difference_as_percent_of_the_mean_size": 11.0, "mean_absolute_difference_in_changes_between_members_as_percent_of_their_mean_size": 15.0}}}]}